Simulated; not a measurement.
{"formula": "Bi2Sb2S3", "space_group": "R-3m", "property": "surface energy and work function", "of": {"face": "(0 0 0 1)", "terminations": ["S, with Bi at 1.40 Å beneath it as cut", "Sb, with Sb at 1.59 Å beneath it as cut"]}, "method": {"name": "r²SCAN+rVV10 on a slab", "program": "dft", "known_error": "In our r²SCAN tests, work functions were 0.2 eV too low on average and up to 0.7 (37 faces of 16 crystals), and five elements' mean surface energies within 21% of measurement; compounds' are untested."}, "notes": ["The surface stress is rough: in our test on one face of a metal, it went from 0.8 to 1.9 N/m with the mesh and the thickness.", "Layers, chains or molecules can stay where the learned potential left them, with forces under the limit, so the outer atoms' moves are unsure.", "The cut breaks no bond between nearest neighbours.", "The slab's two sides differ, so its energy and stress are their means, and any pair of numbers is in the order of the terminations.", "The slab is bare and stoichiometric. A learned potential (PET-OMat) chose its cut and starting positions, from which r²SCAN+rVV10 relaxed it, with its middle held. A reconstruction may have been missed, and no other thickness was tried.", "The values leave out spin–orbit coupling.", "The remaining notes are on the crystal's structure and ground state.", "The ground state's two gaps alone don't show whether spin–orbit coupling has inverted the bands."], "caution": "Some of these results are doubtful; see the notes after them.", "structure": {"cell": {"a": 4.106, "c": 39.88}, "sites": [["Bi", "6c", 0, 0, 0.2882], ["Sb", "6c", 0, 0, 0.1467], ["S", "3a", 0, 0, 0], ["S", "6c", 0, 0, 0.4135]], "relaxed_in": "r²SCAN+rVV10", "starting_structure": "a calculated one, made by putting other elements into a structure from the Materials Project or the Crystallography Open Database and relaxing it with the learned potential PET-OMat", "slab": {"atoms": 7, "thickness_A": 13.3, "surface_cell": {"a": 4.11, "b": 4.11, "gamma": 120.0}}}, "values": {"mean_surface_energy_J_per_m2": 0.18, "cleavage_energy_meV_per_A2": 22.2, "work_function_eV": null, "mean_tensile_surface_stress_averaged_over_directions_N_per_m": 0.6, "outer_atoms_move_out_from_slab_middle_A": [{"S": 0.01}, {"Sb": 0.05}]}, "ground_state": {"method": "r²SCAN+rVV10", "program": "dft", "energy_above_hull_meV_per_atom": 36, "magnetic_order": "none"}, "notes_on_the_results": {"notes": ["The crystal has next to no gap, but the slab has one of 0.20 eV, and its Fermi level is taken at the middle of that. So its levels are unreliable, and aren't given as values.", "The remaining notes are on the crystal's structure and ground state.", "The crystal's relaxation moved far from the starting structure.", "The ground state's bands, in r²SCAN+rVV10, touch or overlap only slightly, and that functional can close a real gap."]}, "run_times": {"this_property": ["The learned potential PET-OMat, first guess at the structure, which DFT may not use (7 atoms): 9 s on 4 vCPUs (Intel Xeon).", "The learned potential PET-OMat, screening and relaxations of candidate slabs (at most 128 atoms, 15 faces): 5.0 min on 16 vCPUs (AMD EPYC).", "r²SCAN+rVV10 relaxation in a fixed cell (7 atoms, 81 k-points, cell with vacuum, 5 steps): 8 s on 16 vCPUs (AMD EPYC).", "r²SCAN+rVV10 single point (7 atoms, 196 k-points, cell with vacuum): 23 s on 4 vCPUs (AMD EPYC).", "r²SCAN+rVV10 single point (7 atoms, 980 k-points): 13 s on 16 vCPUs (AMD EPYC).", "r²SCAN+rVV10 single point with band energies (7 atoms, 196 k-points, bands at 16 k-points, cell with vacuum): 26 s on 4 vCPUs (AMD EPYC).", "Together these used 90 vCPU-minutes."]}}